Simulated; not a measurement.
{"formula": "Ti2VSb", "space_group": "P4_2/mmc", "property": "orbital make-up of the electronic states", "method": {"name": "r²SCAN, with Löwdin's projections of the states", "program": "our DFT code", "known_error": "In our tests on 61 crystals, our DFT code and VASP agreed within 0.05 eV on a centre and 1 point on a share nine times in ten, but another choice of orbitals often changes a share by 10 to 60% of itself, and typically moves a centre by 0.1 eV, or by 0.3 for an early metal's d and 0.7 for a metal's p."}, "notes": ["Our DFT code projects the states on free atoms' orbitals, made orthogonal by Löwdin's method, and our own script averages over energy, so counts and shares are approximate.", "A shell's centre is the mean energy of the middle 80% of its filled states, over all its element's atoms, and its marks are the means around their 10% and 90% points. Its count includes its share of the bonds, so a formally empty shell has one too.", "Energies are from the Fermi level, and states are counted down to −17 eV. A shell may have gaps between its marks, so its centre is a mean and needn't be a level. Weight in a distant band can pull a mark far out, and the centre too.", "Densities of states are of both spins, and are converged to about 5%, except beside narrow peaks and in dips. Those at the Fermi level are averaged over about 0.1 eV, so beside a steep edge they take in its tail.", "The rest of the states lies in shells that aren't named, such as most elements' outer s, or in no orbital, as between the atoms. Most metals' empty p shells aren't projected on, so their neighbours' counts and shares take in part of that weight.", "These states are calculated without spin–orbit coupling, which would split Sb 5p.", "The remaining notes are on the crystal's structure and ground state.", "r²SCAN can give a metal moments that are too large, or that the real one lacks, and can choose the wrong order."], "structure": {"cell": {"a": 5.12, "c": 5.175}, "sites": [["Ti", "4j", 0.2518, 0, 0], ["V", "2f", 0.5, 0.5, 0.25], ["Sb", "2c", 0, 0.5, 0]], "relaxed_in": "r²SCAN", "starting_structure": "a calculated one from the Open Quantum Materials Database"}, "values": {"filled_shells": {"Ti 3d": {"electrons_per_atom": 3.1, "centre_eV": -1.42, "lower_mark_eV": -4.3, "upper_mark_eV": -0.2}, "V 3d": {"electrons_per_atom": 4.0, "centre_eV": -1.51, "lower_mark_eV": -3.6, "upper_mark_eV": -0.5}, "Sb 5s": {"electrons_per_atom": 1.5, "centre_eV": -10.77, "lower_mark_eV": -11.3, "upper_mark_eV": -9.0}, "Sb 5p": {"electrons_per_atom": 3.8, "centre_eV": -4.27, "lower_mark_eV": -5.7, "upper_mark_eV": -2.5}}, "states_at_the_fermi_level_per_eV_per_atom": 1.07, "mean_states_per_eV_per_atom_in_ranges_from_the_fermi_level": {"−1.5 to 0 eV": 1.1, "−0.3 to 0 eV": 0.93, "0 to 0.3 eV": 1.18, "0 to 1.5 eV": 0.81}, "shares_at_the_fermi_level_percent": {"Ti 3d": 64, "V 3d": 21, "Sb 5p": 3, "the rest": 11}, "states_at_the_fermi_level_per_eV_per_atom_of_its_element": {"Ti 3d": 1.37, "V 3d": 0.92, "Sb 5s": 0.019, "Sb 5p": 0.12}}, "ground_state": {"method": "r²SCAN", "program": "our DFT code", "energy_above_hull_meV_per_atom": 34, "magnetic_order": "antiferromagnetic"}, "notes_on_the_results": {"notes": ["Within 1.5 eV of the Fermi level the density of states, per eV and atom and averaged over about 0.1 eV, is highest (1.60) at −1.20 eV. It stays above half of that from −1.98 to −0.78 eV, which reaches beyond those 1.5 eV. Within 1.5 eV of the Fermi level it is lowest (0.56) at +0.55 eV."]}, "run_times": {"this_property": ["Our DFT code, r²SCAN single point with density of states (16 atoms, 175 k-points, 1,053-point k-mesh for the density of states, spin-polarised): 62 s on 16 vCPUs (AMD EPYC)."]}}